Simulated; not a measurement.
{"material": "amorphous As₅₀Te₅₀", "family": "infrared chalcogenide glasses", "design": {"base": "Te", "second": "As", "second_percent": 50, "third": null, "third_percent": 0, "fourth": null, "fourth_percent": 0}, "nominal_atomic_percent": {"As": 50.0, "Te": 50.0}, "method": "One cell of this glass, which learned potentials quenched from the melt and DFT then relaxed. One cell's values scatter about the glass's. The melts were cooled under a load, which was chosen to bring six trial glasses near their measured densities. So fast a quench leaves more disorder than a real glass has, and the composition may really crystallise or unmix. VASP then calculated the cells in r²SCAN+rVV10 at one k-point, without spin. A cell counts as relaxed if no force is over 0.15 eV/Å. A learned potential proposes how the ions follow a strain or a field, and directions in which it slides are pinned. That can leave one cell's modulus a fifth too high. The moduli are Voigt's averages, an upper bound. Neighbours are counted within 0.4 Å of the sum of their covalent radii but not across four-membered rings, and their means are over the atoms. The mean bond length averages each kind of bond's median. The formation energy is from the elements' crystals and molecules, whose runs had their own cutoff and k-meshes, with no correction. The electrons' responses are plain r²SCAN's. The spectrum is of independent electrons on a finer mesh, with the empty bands raised by HSE06's shift. Tauc's line is fitted where α is 100,000 to 400,000 per cm. The index is at 1550 nm, from that spectrum alone. The index leaves out the defects' absorption, below the Tauc gap or under 0.25 eV in r²SCAN. A nearly gapless cell's index can be a fifth from the others'.", "check_against_measurements": {"summary": "Against measurements on chalcogenide films and glasses, this method's mean error, and its root-mean-square error in a change, were: density 3% low and 4% (32 cases, and 1 with no value); Young's modulus 14% low and 20% (32 cases); index 7% high and 11% (18 cases); dielectric constant κ 4% high and 24% (8 cases, and 2 with no value); Tauc gap 22% low and 29% (27 cases). Over amorphous materials of all sorts, they were 1% high and 2% for 50 bond lengths, and 1% high and 13% for 53 coordination numbers. Between like materials the Tauc gap did no better than predicting no change. There were too few cases to judge dielectric constant κ. No formation energy or thermal conductivity was compared.", "properties": {"density": {"bar": "met", "least_change_taken_as_resolved": "10%"}, "Young's modulus": {"bar": "missed, with an error in a change of 20%, against a bar of 13% and 44% for predicting no change", "least_change_taken_as_resolved": "22%"}, "refractive index": {"bar": "missed, with an error in a change of 11%, against a bar of 3.5% and 22% for predicting no change", "least_change_taken_as_resolved": "13%"}, "mean bond length": {"bar": "missed, with an error in a change of 2.7% among films, against a bar of 2% and 22% for predicting no change", "least_change_taken_as_resolved": "4%"}, "mean coordination number": {"bar": "missed, with an error in a change of 13% (15% among films), against a bar of 10% and 69% for predicting no change", "least_change_taken_as_resolved": "17%"}}, "failed": {"Tauc gap, between like materials": "an error in a change of 29%, against a bar of 9% and 24% for predicting no change"}}, "atoms_in_the_cell": {"As": 50, "Te": 50}, "density_g_per_cm3": 5.286, "youngs_modulus_gpa": 19.142, "mean_coordination": 2.52, "mean_bond_length_angstrom": 2.627, "formation_energy_ev_per_atom": 0.13, "refractive_index": 4.453, "tauc_gap_ev": 0.631, "bulk_modulus_gpa": 17.139, "shear_modulus_gpa": 7.285, "hse06_gap_between_levels_at_gamma_ev": 0.271, "failures": ["It gave no response to a field. Its gap in r²SCAN is under 0.25 eV, which is too narrow for a finite field."], "structure_from_the_learned_potential": {"cubic_cell_side_angstrom": 14.525, "positions_angstrom": {"As": [[8.106, 6.504, 8.254], [11.547, 12.027, 4.916], [0.278, 2.95, 7.286], [4.676, 6.921, 12.53], [4.817, 9.425, 12.282], [9.087, 0.182, 6.196], [1.968, 1.277, 10.409], [1.799, 14.42, 8.363], [6.907, 4.674, 13.559], [6.823, 1.187, 5.897], [4.95, 3.438, 12.725], [0.959, 3.379, 9.644], [8.306, 12.553, 7.129], [5.725, 10.126, 7.381], [7.403, 0.956, 14.459], [3.568, 4.038, 0.186], [7.736, 12.604, 9.527], [5.064, 1.125, 13.711], [0.48, 12.038, 4.55], [12.239, 11.945, 13.529], [10.036, 12.53, 12.592], [7.124, 6.804, 5.962], [8.003, 7.621, 13.219], [11.838, 11.983, 1.431], [2.494, 6.878, 11.335], [9.266, 3.744, 4.538], [7.14, 3.619, 5.782], [3.627, 7.114, 0.25], [8.169, 3.244, 0.548], [0.178, 11.639, 10.554], [10.463, 6.152, 7.522], [13.264, 8.412, 8.003], [2.197, 12.117, 9.225], [2.606, 9.332, 11.117], [3.497, 10.315, 2.962], [9.509, 12.724, 1.344], [3.674, 9.649, 14.514], [9.68, 6.851, 11.548], [3.782, 1.745, 1.223], [11.574, 6.263, 13.061], [10.67, 9.109, 1.366], [14.513, 9.62, 4.281], [0.602, 6.334, 3.543], [5.523, 11.811, 2.818], [1.488, 4.063, 2.914], [13.109, 13.523, 10.225], [8.553, 10.426, 1.233], [1.516, 9.789, 13.303], [2.328, 2.066, 6.051], [13.201, 5.766, 11.218]], "Te": [[1.429, 12.415, 12.96], [13.793, 14.334, 7.829], [13.466, 6.821, 1.607], [10.885, 12.06, 7.597], [4.048, 7.872, 3.873], [14.393, 2.366, 3.945], [5.098, 12.557, 0.399], [6.347, 3.656, 2.441], [2.973, 11.402, 5.455], [0.539, 5.527, 7.114], [14.167, 0.922, 11.633], [12.37, 3.467, 1.551], [1.173, 3.631, 13.681], [7.361, 9.98, 9.431], [7.376, 4.017, 8.364], [7.945, 10.231, 13.217], [1.144, 12.408, 2.031], [6.801, 0.941, 3.268], [0.116, 9.585, 1.624], [4.217, 13.671, 4.227], [13.969, 10.928, 7.733], [13.118, 5.896, 5.149], [3.225, 4.644, 9.144], [13.717, 8.279, 10.582], [9.117, 12.175, 3.893], [5.456, 13.638, 8.779], [5.859, 7.203, 1.718], [4.222, 2.404, 7.894], [1.567, 0.936, 0.168], [11.935, 9.452, 4.714], [10.699, 1.375, 2.217], [11.557, 4.652, 9.45], [3.894, 12.914, 11.122], [9.297, 6.389, 4.502], [10.632, 8.728, 8.02], [11.26, 3.695, 13.446], [4.465, 7.922, 8.038], [11.777, 9.35, 13.484], [13.014, 14.226, 2.071], [10.108, 1.537, 8.163], [10.515, 0.518, 11.903], [3.372, 4.084, 4.758], [7.805, 0.935, 11.881], [9.293, 6.938, 0.879], [2.253, 8.418, 6.435], [10.576, 10.997, 10.52], [8.552, 4.449, 11.494], [7.469, 9.344, 5.515], [0.844, 6.647, 13.384], [11.279, 3.012, 6.12]]}}, "structure_relaxed_by_dft": {"cubic_cell_side_angstrom": 14.707, "positions_angstrom": {"As": [[8.235, 6.478, 8.47], [11.6, 12.577, 5.084], [0.272, 3.11, 7.44], [5.212, 7.424, 12.409], [5.081, 9.899, 12.01], [9.06, 0.078, 6.505], [2.002, 1.377, 10.507], [1.557, 0.102, 8.443], [7.069, 4.603, 13.71], [6.807, 1.18, 6.009], [4.963, 3.57, 12.941], [1.007, 3.547, 9.795], [8.256, 12.604, 7.449], [5.422, 10.3, 7.537], [7.256, 0.822, 14.522], [3.612, 4.136, 0.267], [7.423, 12.708, 9.778], [4.966, 1.202, 13.72], [0.67, 12.27, 4.709], [12.437, 12.149, 13.622], [10.145, 12.638, 12.716], [7.024, 6.915, 6.312], [8.233, 7.425, 13.589], [12.09, 12.18, 1.382], [2.906, 7.152, 11.323], [9.161, 3.832, 4.603], [7.066, 3.623, 5.917], [4.273, 7.598, 0.005], [8.169, 3.024, 0.517], [0.118, 11.745, 10.463], [10.561, 6.154, 7.546], [13.38, 8.548, 8.146], [2.117, 12.482, 9.213], [2.782, 9.652, 11.119], [3.476, 10.258, 3.021], [9.709, 12.751, 1.262], [3.603, 9.987, 0.361], [9.787, 6.731, 11.721], [3.82, 1.787, 1.175], [11.852, 6.333, 13.135], [11.063, 9.16, 1.357], [0.01, 9.884, 4.363], [0.649, 6.361, 3.581], [5.695, 11.513, 2.802], [1.201, 3.936, 2.907], [13.268, 13.699, 10.491], [8.886, 10.401, 1.145], [1.742, 10.06, 13.349], [2.209, 2.058, 6.156], [13.491, 5.888, 11.302]], "Te": [[1.471, 12.631, 13.105], [13.668, 0.14, 8.194], [13.847, 7.119, 1.607], [10.809, 12.146, 8.07], [4.212, 7.802, 3.682], [14.156, 2.593, 4.235], [5.195, 12.08, 0.287], [6.347, 3.412, 2.397], [3.117, 11.517, 5.606], [0.709, 5.688, 7.204], [14.552, 0.779, 11.926], [12.517, 3.503, 1.507], [1.299, 3.66, 13.758], [6.747, 9.974, 9.847], [7.437, 4.005, 8.523], [8.493, 10.027, 13.259], [1.225, 12.788, 2.241], [7.051, 0.828, 3.374], [0.361, 9.746, 1.744], [4.737, 13.499, 4.283], [13.957, 11.108, 7.928], [13.42, 6.19, 5.297], [3.312, 4.709, 9.252], [14.152, 8.376, 10.647], [9.274, 12.385, 3.902], [5.363, 13.877, 8.785], [6.249, 7.535, 1.742], [4.209, 2.45, 7.854], [1.425, 1.043, 0.437], [12.119, 10.046, 4.792], [10.769, 1.443, 2.064], [11.733, 4.787, 9.528], [3.706, 13.252, 11.191], [9.023, 6.503, 4.617], [10.729, 8.733, 8.116], [11.92, 3.75, 13.468], [4.103, 8.103, 8.04], [12.293, 9.486, 13.702], [13.061, 14.47, 2.321], [10.142, 1.514, 8.389], [10.559, 0.346, 11.823], [3.262, 3.9, 4.566], [7.816, 0.835, 11.957], [9.808, 6.904, 0.981], [2.052, 8.46, 6.138], [10.359, 10.903, 10.665], [8.732, 4.319, 11.663], [7.454, 9.486, 6.058], [1.268, 6.628, 13.289], [11.105, 2.911, 6.158]]}}, "run_times": ["melt and quench on a learned NEP in LAMMPS, and an anneal on PET-MAD-S 1.6, 6 runs (100 atoms): 761 to 1,036 s each on 4 vCPUs (AMD EPYC, Intel Xeon).", "r²SCAN+rVV10 relaxation in VASP, 6 runs (100 atoms): 620 to 1,695 s each on 16 vCPUs (AMD EPYC, Intel Xeon).", "r²SCAN response to a field in VASP, with no result, 3 runs: 53 to 71 s each on 16 vCPUs (Intel Xeon).", "r²SCAN+rVV10 elastic constants in VASP, 6 runs (100 atoms): 675 to 1,159 s each on 16 vCPUs (AMD EPYC, Intel Xeon).", "HSE06 levels in VASP, 4 runs (100 atoms): 166 to 1,042 s each on 16 vCPUs (AMD EPYC, Intel Xeon).", "r²SCAN optical spectrum in VASP, 4 runs (100 atoms): 416 to 892 s each on 16 vCPUs (AMD EPYC, Intel Xeon).", "r²SCAN response to a field in VASP (100 atoms): 1,526 s on 16 vCPUs (Intel Xeon).", "r²SCAN+rVV10 force constants in VASP (100 atoms): 471 s on 16 vCPUs (AMD EPYC)."]}